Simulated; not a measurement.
{"formula": "CsK2PuI6", "space_group": "R3", "property": "band gap", "method": {"name": "HSE06, without phonons or spin–orbit coupling", "program": "dft", "known_error": "We have no test on such magnets, and in our tests on four magnetic dioxides of actinides HSE06 missed the measured gap by 0.3 eV on average."}, "notes": ["The least direct gap is taken within one spin.", "Spin–orbit coupling, which is left out, splits a partly filled f shell, and may change this gap markedly.", "Coordinates of k are in the reciprocal axes of the conventional cell.", "The remaining notes are on the crystal's structure and ground state.", "A partly filled 5f shell has several states in r²SCAN, and a calculation can end in one that is up to 0.1 eV per atom above the lowest, with another gap and another ranking of the magnetic orders.", "r²SCAN puts the filled 5f levels of plutonium too high and the empty ones too low, so the real gap may be much wider than r²SCAN's, as it was by 1.5 to 2 eV in our tests of three dioxides.", "r²SCAN+rVV10 can choose the wrong magnetic order, or give one to a crystal that really has none."], "caution": "The crystal's structure or ground state is in some doubt; see the notes after the results.", "values": {"band_gap_eV": 2.98, "gap_type": "indirect", "valence_top_at": "Γ", "conduction_bottom_at": "zone-boundary point k = (0, 0.5, 1)", "least_direct_gap_eV": 3.01, "least_direct_gap_at": "Γ", "band_gap_with_spin_orbit_eV": null}, "structure": {"cell": {"a": 8.685, "c": 22.806}, "sites": [["Cs", "3a", 0, 0, 0], ["K", "3a", 0, 0, 0.1985], ["K", "3a", 0, 0, 0.7246], ["Pu", "3a", 0, 0, 0.5253], ["I", "9b", 0.0508, 0.3605, 0.114], ["I", "9b", 0.0829, 0.7165, 0.2779]], "relaxed_in": "r²SCAN+rVV10", "starting_structure": "a calculated one from the Alexandria database"}, "ground_state": {"method": "r²SCAN+rVV10", "program": "dft", "energy_above_hull_meV_per_atom": 60, "band_gap_eV": 1.04, "band_gap_with_spin_orbit_eV": 0.91, "magnetic_order": "ferromagnetic", "kind_of_order_is_decided_in_this_method": false}, "notes_on_the_results": {"notes": ["Both edges belong to the majority spin.", "HSE06 with spin–orbit coupling isn't set up here for magnets. The change that the coupling makes in r²SCAN+rVV10 would leave a gap of 2.85 eV, but what it does to this partly filled shell there needn't hold in HSE06.", "The remaining notes are on the crystal's structure and ground state.", "The ground state's moments on plutonium are the spins alone, without the orbital moments that spin–orbit coupling brings. The real moments on plutonium, and their order, may be quite different, or they may vanish.", "The magnetic order is undecided, since the lowest states are too close to rank with confidence.", "A distortion to a lower symmetry shifts atoms by up to 0.05 Å, which is averaged out in the structure that is given."]}, "run_times": {"this_property": ["HSE06 single point with band energies, 2 runs (10 atoms, 3×3×3 k-mesh, bands at 9 k-points, spin-polarised): 19 to 20 min each on 32 vCPUs (Intel Xeon).", "PBEsol+U single point, 2 runs (10 atoms, 8 k-points, spin-polarised): 46 s to 4.2 min each on 4 vCPUs (Intel Xeon).", "PBEsol+U search for the lowest filling of the orbitals (10 atoms, 8 k-points, spin-polarised, light settings): 2.8 min on 4 vCPUs (Intel Xeon).", "Together these used 21 vCPU-hours."]}}